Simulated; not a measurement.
{"formula": "Ta2Ni3Rh3", "space_group": "Pmmm", "property": "Bader charges", "method": {"name": "r²SCAN, with Bader's analysis of the density", "program": "our DFT code", "known_error": "In our tests on over 100 crystals, our DFT code's and VASP's mean charges of an element differed by 0.01 e in the median, and by about 0.3 e at most, in perchlorates, where our DFT code's match a calculation with all the electrons."}, "notes": ["Sites are numbered by element in the order of the structure's list, and are given only where an element's atoms differ by 0.05 e or more.", "A Bader charge is not an oxidation state: in a salt it's usually smaller, and in an alloy it also counts how the atoms share the space.", "Our own script averages the atoms' charges, and gives any maximum of the density on a bond between two like atoms of a non-metal or metalloid to those atoms.", "Electrons between the atoms, as in an electride, count as an atom's unless the density has a maximum there.", "The values leave out spin–orbit coupling."], "values": {"mean_charges_e": {"Ta": 1.49, "Ni": -0.28, "Rh": -0.72}, "charges_of_unlike_sites_e": {"Ni1": -0.33, "Ni2": -0.25, "Rh1": -0.82, "Rh2": -0.66, "Rh3": -0.67}, "mean_basin_volumes_Å3": {"Ta": 12.3, "Ni": 11.7, "Rh": 15.5}}, "structure": {"cell": {"a": 3.793, "b": 3.799, "c": 7.378}, "sites": [["Ta", "2q", 0, 0, 0.2475], ["Ni", "1e", 0, 0.5, 0], ["Ni", "2t", 0.5, 0.5, 0.2463], ["Rh", "1b", 0.5, 0, 0], ["Rh", "1d", 0.5, 0, 0.5], ["Rh", "1g", 0, 0.5, 0.5]], "relaxed_in": "r²SCAN", "starting_structure": "a calculated one from the Alexandria database"}, "ground_state": {"method": "r²SCAN", "program": "our DFT code", "energy_above_hull_meV_per_atom": 5, "magnetic_order": "none"}, "run_times": {"this_property": ["Our DFT code, r²SCAN single point with Bader charges (8 atoms, 810 k-points): 42 s on 4 vCPUs (AMD EPYC)."]}}